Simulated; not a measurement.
{"formula": "NaAs", "space_group": "P2_12_12_1", "property": "pair of antisites", "of": {"defect": "As and Na on each other's sites", "charge": 0}, "method": {"name": "r²SCAN supercell, relaxed in a fixed cell", "program": "dft", "known_error": "It wasn't checked against measurement; in our tests larger cells changed it by up to 0.52 eV, and may change it by more where the two atoms aren't neighbours or leave their sites."}, "notes": ["Only the neutral defect was calculated, though in a crystal with a gap a charged one may cost less.", "An element's sites are numbered in the order in which the structure lists them."], "structure": {"cell": {"a": 5.906, "b": 6.24, "c": 10.468}, "sites": [["Na", "4a", 0.1133, 0.1003, 0.4225], ["Na", "4a", 0.1534, 0.3386, 0.7937], ["As", "4a", 0.1153, 0.5379, 0.5392], ["As", "4a", 0.1536, 0.1699, 0.1268]], "relaxed_in": "r²SCAN", "starting_structure": "a calculated one from the Materials Project"}, "values": {"energy_to_exchange_two_nearby_atoms_eV": null}, "ground_state": {"method": "r²SCAN", "program": "dft", "energy_above_hull_meV_per_atom": 0, "magnetic_order": "none"}, "notes_on_the_results": {"notes": ["Its energy isn't settled. A pair that lies 0.38 eV above the cheapest fails a check. The supercell's run with both atoms back on their own sites didn't finish, so it isn't known how much the crystal itself gains by distorting. Of the 31 atoms over 5.0 Å away, it moves 1 by more than the 0.5 Å that is allowed. The largest such move is Na's 4.20 Å, so the supercell may be too small for it, or the crystal unstable. In a supercell of 64 atoms that repeats every 12.2 Å, the calculation gave 2.28 eV for the exchange of As2–Na1 (3.16 Å). A lone swap's energy in this crystal may be very different, so nothing here counts as a value. A learned potential (PET-OMat) gave DFT its first guess. As1–Na1 (3.11 Å), As1–Na2 (2.95 Å) and As1–Na2 (5.02 Å) don't count, since on relaxing one of the two atoms goes back to its own site, or to another site of its element, or a like atom takes the site that it left. But the exchange of As1–Na1 (3.11 Å) then leaves another defect, with an atom of Na 1.9 Å from the nearest Na site. That takes only about 1.2 eV, on the relaxation's k-points and with no further check, so the crystal may disorder more easily than its swap suggests.", "The remaining notes are on the crystal's structure and ground state.", "At its size, the gap in r²SCAN is typically 20 to 40% too narrow, by our tests, and can be under half the real one."]}, "run_times": {"this_property": ["The learned potential PET-OMat, relaxations of a supercell with an antisite pair, 2 runs (64 atoms): 2.4 min (9 defect positions) and 2.8 min (5 defect positions) on 16 vCPUs (AMD EPYC).", "r²SCAN relaxation in a fixed cell, 19 runs (64 atoms, 9 k-points): from 41 s (6 steps) to 6.6 min (24 steps) on 16 vCPUs, summing to 38 min.", "r²SCAN single point, 39 runs (64 atoms): from 39 s (9 k-points, spin-polarised) to 2.0 min (3×3×3 k-mesh) on 16 vCPUs, summing to 40 min.", "r²SCAN single point, 2 runs (16 atoms): 13 s (36 k-points) and 24 s (108 k-points) on 4 vCPUs.", "r²SCAN relaxation in a fixed cell, stopped by an error, 2 runs (64 atoms, 9 k-points): 7.8 to 9.7 min each on 16 vCPUs (AMD EPYC).", "r²SCAN relaxation in a fixed cell, stopped by an error (64 atoms, 9 k-points): 13 min on 32 vCPUs (AMD EPYC).", "Together these used 34 vCPU-hours.", "Its runs, timed or not, include those on the perfect crystal."]}}